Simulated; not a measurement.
{"formula": "TiIr", "space_group": "Cmcm", "property": "Mössbauer parameters", "of": {"nucleus": "193Ir"}, "method": {"name": "r²SCAN", "program": "dft", "known_error": "These runs use the DFT code's usual PAW data, as the ground state did."}, "notes": ["The hyperfine field rests on the calculated magnetic order, leaves out its orbital and dipolar parts, which can be as large, and isn't given as a value. It has hardly been tested at this nucleus, and may be several times off.", "Spin–orbit coupling is left out, which can move the gradients at and beside Ir. In our tests it moved some heavy elements' by next to nothing, and Bi's in Bi₂Se₃ by over half.", "The gradients are those of the magnetic state, whose order, uneven filling of the orbitals or slight distortion can give a site a gradient or an asymmetry that the structure's symmetry forbids."], "caution": "The crystal's structure or ground state is in some doubt; see the notes after the results.", "values": {"sites": {"Ir": {"isomer_shift_mm_per_s": 1.26, "quadrupole_splitting_mm_per_s": 0.6, "Vzz_1e21_V_per_m2": 3.9, "asymmetry": 0.13, "Vzz_axis": "at 57° to its shortest bond (to Ti)", "contact_hyperfine_field_T": null}}}, "structure": {"cell": {"a": 6.908, "b": 8.205, "c": 4.197}, "sites": [["Ti", "4c", 0, 0.1074, 0.25], ["Ti", "4c", 0, 0.643, 0.25], ["Ir", "8g", 0.228, 0.3754, 0.25]], "relaxed_in": "r²SCAN", "starting_structure": "a calculated one from the Alexandria database"}, "ground_state": {"method": "r²SCAN", "program": "dft", "energy_above_hull_meV_per_atom": 0, "magnetic_order": "antiferromagnetic"}, "notes_on_the_results": {"notes": ["The parameters are for atoms at rest. Velocities are for the γ ray of 73 keV. The splitting has the sign of eQVzz, for the ground level's tabulated quadrupole moment Q of +751 mb (Stone, IAEA, INDC(NDS)-0833, 2021).", "At Ir, a coarser mesh of k-points changes the quadrupole splitting by 0.05 mm/s.", "At Ir the calculation gives a contact hyperfine field of size 7.6 T.", "By Löwdin's projections in the DFT code, Ir's d orbitals hold 8.00 electrons, and dxy + dx²−y² − (dxz + dyz)/2 − dz² is −0.04, with z along the axis of Vzz. These counts move charge from anions to cations, so they compare only between sites with like neighbours, and to about 0.03 electron. A positive imbalance makes Vzz more positive, but uneven p orbitals, which aren't counted, often outweigh it.", "The isomer shift is against Ir metal, from the density at the nucleus by a straight line that is fitted to the measured shifts of 7 sites. So few sites make the known error itself unsure, and five of them are complex ions, which we calculated in salts of our own choice.", "The remaining notes are on the crystal's structure and ground state.", "DFT often gives a metal weak moments that the real one lacks, so this one's may not be real."]}, "run_times": {"this_property": ["r²SCAN single point with electric field gradients (16 atoms, 792 k-points, spin-polarised): 68 s on 16 vCPUs (Intel Xeon).", "r²SCAN single point with electric field gradients on a coarser k-mesh as a check (16 atoms, 360 k-points, spin-polarised): 42 s on 16 vCPUs (Intel Xeon).", "r²SCAN single point (16 atoms, 360 k-points, spin-polarised): 40 s on 16 vCPUs (Intel Xeon).", "Together these used 40 vCPU-minutes."]}}